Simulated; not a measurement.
{"series": "Ions by the loss of CO from FeH2(CO)ₙ, in the gas", "what_changes": "the number of CO ligands, n", "about": "These values are gathered from the members' own records, and the series may have further members that aren't given here. A pair of members is compared in the methods that have both. The methods disagree on it if two put it in opposite orders, each by more than any stated margin, and it's otherwise too close to tell if one is within that margin. Signs are counted likewise. A percentage is null where the mean size is within the margin. Agreement between methods doesn't show that they're right.", "quantities": [{"quantity": "the threshold at 0 K of dissociative ionisation, in eV", "methods_and_checks": ["A threshold is the least energy that an electron has to bring for the parts at rest, with no barrier or resonance calculated, and a negative one means that the step gives out energy. Single points in PySCF, in a triple-zeta basis with diffuse functions (quadruple zeta for CCSD(T)), on ωB97X-D3(BJ) structures, with a shared spin–orbit shift and, unless the value is vertical, zero-point energy. A member may never have been made. Each ion has the lowest form that any start reached. Other isomers weren't searched for, and may lie lower. The check that follows covers only the members that are marked as within it. On 16 measured thresholds of dissociative ionisation (of halomethanes, three hydrides and three carbonyls), ωB97M-V is off by a mean of 0.25 eV (2.1%), which passes the limit of 3% that was set beforehand, as do its trends."], "members": [{"member": "e⁻ + FeH2(CO) → FeH2⁺ (rearranged) + CO + 2 e⁻", "note": "FeH2⁺ has 1 new H–H contact at a bonding distance (0.79 Å). So this value isn't comparable with an intact ion's. The methods disagree on the spin of FeH2(CO): the triplet is lower in r²SCAN-D4 and B2GP-PLYP-D3(BJ), by up to 0.25 eV. The relaxed FeH2(CO) is taken as the quintet in every method. ωB97M-V is 0.38 eV from CCSD(T) for this value, so the main value is unsure.", "ωB97M-V": 7.97, "PBE0-D3(BJ)": 8.27, "r²SCAN-D4": 8.72, "B2GP-PLYP-D3(BJ)": 7.85, "CCSD(T)": 8.35}, {"member": "e⁻ + FeH2(CO)2 → FeH2(CO)⁺ (rearranged) + CO + 2 e⁻", "note": "FeH2(CO)⁺ has 1 new H–H contact at a bonding distance (0.78 Å). So this value isn't comparable with an intact ion's. ωB97M-V is 0.38 eV from CCSD(T) for this value, so the main value is unsure. CCSD(T) is unsure, since its triples move it by 0.66 eV for this value.", "ωB97M-V": 7.65, "PBE0-D3(BJ)": 7.98, "r²SCAN-D4": 8.6, "B2GP-PLYP-D3(BJ)": 7.78, "CCSD(T)": 8.03}], "agreement": {"margin": 0.05, "all methods": {"on_each_member's_sign": {"agree": 2, "disagree": 0}, "on_each_pair's_order": {"agree": 1, "disagree": 0}}, "PBE0-D3(BJ) against ωB97M-V": {"on_each_member's_sign": {"agree": 2, "disagree": 0}, "on_each_pair's_order": {"agree": 1, "disagree": 0}, "mean_difference": 0.315, "mean_absolute_difference_as_percent_of_the_mean_size": 4.0, "mean_absolute_difference_in_changes_between_members_as_percent_of_their_mean_size": 9.4}, "r²SCAN-D4 against ωB97M-V": {"on_each_member's_sign": {"agree": 2, "disagree": 0}, "on_each_pair's_order": {"agree": 1, "disagree": 0}, "mean_difference": 0.85, "mean_absolute_difference_as_percent_of_the_mean_size": 10.9, "mean_absolute_difference_in_changes_between_members_as_percent_of_their_mean_size": 62.5}, "B2GP-PLYP-D3(BJ) against ωB97M-V": {"on_each_member's_sign": {"agree": 2, "disagree": 0}, "on_each_pair's_order": {"agree": 1, "disagree": 0}, "mean_difference": 0.005, "mean_absolute_difference_as_percent_of_the_mean_size": 1.6, "mean_absolute_difference_in_changes_between_members_as_percent_of_their_mean_size": 78.1}, "CCSD(T) against ωB97M-V": {"on_each_member's_sign": {"agree": 2, "disagree": 0}, "on_each_pair's_order": {"agree": 1, "disagree": 0}, "mean_difference": 0.38, "mean_absolute_difference_as_percent_of_the_mean_size": 4.9, "mean_absolute_difference_in_changes_between_members_as_percent_of_their_mean_size": 0.0}}}, {"quantity": "the threshold at 0 K of dissociative attachment, with the electron on what remains, in eV", "methods_and_checks": ["A threshold is the least energy that an electron has to bring for the parts at rest, with no barrier or resonance calculated, and a negative one means that the step gives out energy. Single points in PySCF, in a triple-zeta basis with diffuse functions (quadruple zeta for CCSD(T)), on ωB97X-D3(BJ) structures, with a shared spin–orbit shift and, unless the value is vertical, zero-point energy. A member may never have been made. Each ion has the lowest form that any start reached. Other isomers weren't searched for, and may lie lower. Thresholds of attachment aren't checked against measurements."], "members": [{"member": "e⁻ + FeH2(CO) → FeH2⁻ + CO", "note": "The methods disagree on the spin of FeH2(CO): the triplet is lower in r²SCAN-D4 and B2GP-PLYP-D3(BJ), by up to 0.25 eV. The relaxed FeH2(CO) is taken as the quintet in every method. In the reference determinant of B2GP-PLYP-D3(BJ), FeH2⁻ is a mixture of spins (⟨S²⟩ is 4.29, against 3.75 for a pure quartet), which makes B2GP-PLYP-D3(BJ) less sure.", "ωB97M-V": -0.72, "PBE0-D3(BJ)": -0.44, "r²SCAN-D4": -0.34, "B2GP-PLYP-D3(BJ)": -0.32, "CCSD(T)": -0.48}, {"member": "e⁻ + FeH2(CO)2 → FeH2(CO)⁻ + CO", "note": "In the reference determinant of CCSD(T), FeH2(CO)⁻ is a mixture of spins (⟨S²⟩ is 4.19, against 3.75 for a pure quartet), which makes CCSD(T) and B2GP-PLYP-D3(BJ) less sure.", "ωB97M-V": -0.44, "PBE0-D3(BJ)": -0.26, "r²SCAN-D4": -0.06, "B2GP-PLYP-D3(BJ)": 0.28, "CCSD(T)": -0.37}], "agreement": {"margin": 0.05, "all methods": {"on_each_member's_sign": {"agree": 1, "disagree": 1}, "on_each_pair's_order": {"agree": 1, "disagree": 0}}, "PBE0-D3(BJ) against ωB97M-V": {"on_each_member's_sign": {"agree": 2, "disagree": 0}, "on_each_pair's_order": {"agree": 1, "disagree": 0}, "mean_difference": 0.23, "mean_absolute_difference_as_percent_of_the_mean_size": 39.7, "mean_absolute_difference_in_changes_between_members_as_percent_of_their_mean_size": 35.7}, "r²SCAN-D4 against ωB97M-V": {"on_each_member's_sign": {"agree": 2, "disagree": 0}, "on_each_pair's_order": {"agree": 1, "disagree": 0}, "mean_difference": 0.38, "mean_absolute_difference_as_percent_of_the_mean_size": 65.5, "mean_absolute_difference_in_changes_between_members_as_percent_of_their_mean_size": 0.0}, "B2GP-PLYP-D3(BJ) against ωB97M-V": {"on_each_member's_sign": {"agree": 1, "disagree": 1}, "on_each_pair's_order": {"agree": 1, "disagree": 0}, "mean_difference": 0.56, "mean_absolute_difference_as_percent_of_the_mean_size": 96.6, "mean_absolute_difference_in_changes_between_members_as_percent_of_their_mean_size": 114.3}, "CCSD(T) against ωB97M-V": {"on_each_member's_sign": {"agree": 2, "disagree": 0}, "on_each_pair's_order": {"agree": 1, "disagree": 0}, "mean_difference": 0.155, "mean_absolute_difference_as_percent_of_the_mean_size": 26.7, "mean_absolute_difference_in_changes_between_members_as_percent_of_their_mean_size": 60.7}}}]}